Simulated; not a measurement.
{"formula": "CsK2LiCl4", "space_group": "Cmcm", "property": "orbital make-up of the electronic states", "method": {"name": "r²SCAN+rVV10, with Löwdin's projections of the states", "program": "our DFT code", "known_error": "In our tests on 61 crystals, our DFT code and VASP agreed within 0.05 eV on a centre and 1 point on a share nine times in ten, but another choice of orbitals often changes a share by 10 to 60% of itself, and typically moves a centre by 0.1 eV, or by 0.3 for an early metal's d and 0.7 for a metal's p."}, "notes": ["Our DFT code projects the states on free atoms' orbitals, made orthogonal by Löwdin's method, and our own script averages over energy, so counts and shares are approximate.", "A shell's centre is the mean energy of the middle 80% of its filled states, over all its element's atoms, and its marks are the means around their 10% and 90% points. Its count includes its share of the bonds, so a formally empty shell has one too.", "Energies are from the valence-band top, and states are counted down to −17 eV. A shell may have gaps between its marks, so its centre is a mean and needn't be a level. Weight in a distant band can pull a mark far out, and the centre too.", "The shares of the highest filled and the lowest empty state are means over any states that are degenerate with them. Those within 0.3 eV can differ, since a flatter band nearby can outweigh that state.", "The empty d shell of Cs isn't projected on, so the other atoms' shares take in part of that weight.", "These states are calculated without spin–orbit coupling, which would split Cs 5p.", "The remaining notes are on the crystal's structure and ground state.", "The gap of a halide in r²SCAN+rVV10 is typically 25 to 35% too narrow, by our tests."], "caution": "Some of these results are doubtful; see the notes after them.", "structure": {"cell": {"a": 4.317, "b": 14.953, "c": 14.996}, "sites": [["Cs", "4c", 0, 0.1001, 0.25], ["K", "8f", 0, 0.366, 0.0482], ["Li", "4c", 0, 0.8305, 0.25], ["Cl", "4a", 0, 0, 0], ["Cl", "4c", 0, 0.4123, 0.25], ["Cl", "8f", 0, 0.2626, 0.6264]], "relaxed_in": "r²SCAN+rVV10", "starting_structure": "a calculated one from the Alexandria database"}, "values": {"filled_shells": {"Cs 5p": {"electrons_per_atom": 6.0, "centre_eV": -6.04, "lower_mark_eV": -6.3, "upper_mark_eV": -5.9}, "K 3p": {"electrons_per_atom": 6.0, "centre_eV": -10.79, "lower_mark_eV": -10.9, "upper_mark_eV": -10.7}, "Cl 3p": {"electrons_per_atom": 5.8, "centre_eV": -0.68, "lower_mark_eV": -1.4, "upper_mark_eV": -0.1}}, "shares_within_0.3_eV_of_the_valence_band_top_percent": {"Cl 3p": 98, "the rest": 2}, "shares_within_0.3_eV_of_the_conduction_band_bottom_percent": {"Cl 3p": 2, "the rest": 98}, "shares_of_the_highest_filled_state_percent": {"Cl 3p": 99, "the rest": 1}, "shares_of_the_lowest_empty_state_percent": {"the rest": 100}}, "ground_state": {"method": "r²SCAN+rVV10", "program": "our DFT code", "energy_above_hull_meV_per_atom": 17, "magnetic_order": "none"}, "notes_on_the_results": {"notes": ["The highest energy at which Cs 5p holds most of the states is −5.77 eV, and the next band begins 4.00 eV above that. The highest energy at which K 3p holds most of the states is −10.57 eV, and the next band begins 4.15 eV above that.", "The rest of the states lies in shells that aren't named, such as most elements' outer s, or in no orbital, as between the atoms. At the conduction-band bottom it is so large that the named shells are a poor description. Most metals' empty p shells aren't projected on, so their neighbours' counts and shares take in part of that weight."]}, "run_times": {"this_property": ["Our DFT code, r²SCAN+rVV10 single point with density of states (16 atoms, 108 k-points, 784-point k-mesh for the density of states): 80 s on 16 vCPUs (Intel Xeon)."]}}